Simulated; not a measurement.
{"formula": "CrZr2S4", "space_group": "C2/m", "property": "electric field gradients and quadrupole couplings", "method": {"name": "r²SCAN", "program": "dft", "known_error": "In our tests on 74 crystals, none a known magnet or with a U, 83 quadrupole couplings lay typically 10% from the measured ones, but small ones can be far off, and in four salts with nearly degenerate d orbitals Fe's Mössbauer splittings were mostly 1.6 to 3 times too large."}, "notes": ["The gradients are for atoms at rest. Vzz is the tensor's principal value of largest size. A coupling is the size of eQVzz/h, for the isotope's tabulated quadrupole moment Q (Stone, IAEA, INDC(NDS)-0833, 2021). A site's number counts its element's sites in the structure's order.", "The gradients are those of the magnetic state, whose order, uneven filling of the orbitals or slight distortion can give a site a gradient or an asymmetry that the structure's symmetry forbids. Where it makes a site's atoms differ, the largest is given. An NQR line leaves out the hyperfine field of that order, which would split it.", "The remaining notes are on the crystal's structure and ground state.", "Without a U, r²SCAN can turn an insulating sulfide or selenide with moments into a metal, as r²SCAN did GaV₄S₈ in our tests, though most such metals had no gap in HSE06 either.", "r²SCAN can give a metal moments that are too large, or that the real one lacks, and can choose the wrong order.", "r²SCAN puts the magnetic metals Cr, Fe and Co too low in energy beside many of their compounds, so this crystal's energy above the hull may be too high."], "caution": "Some of these results are doubtful; see the notes after them.", "values": {"sites": {"Cr": {"Vzz_1e21_V_per_m2": -1.02, "asymmetry": 0.76, "isotope": "53Cr", "quadrupole_coupling_size_MHz": 3.69, "highest_NQR_line_MHz": 2.01}, "Zr": {"Vzz_1e21_V_per_m2": -3.25, "asymmetry": 0.13, "isotope": "91Zr", "quadrupole_coupling_size_MHz": 13.8, "highest_NQR_line_MHz": 4.13}, "S1": {"Vzz_1e21_V_per_m2": 2.71, "asymmetry": 0.82, "Vzz_axis": "towards a neighbouring Cr", "isotope": "33S", "quadrupole_coupling_size_MHz": 4.55, "highest_NQR_line_MHz": 2.51}, "S2": {"Vzz_1e21_V_per_m2": -3.59, "asymmetry": 0.26, "Vzz_axis": "at 80° to its shortest bond (to Cr)", "isotope": "33S", "quadrupole_coupling_size_MHz": 6.02, "highest_NQR_line_MHz": 3.04}}}, "structure": {"cell": {"a": 13.616, "b": 3.583, "c": 6.215, "beta": 116.79}, "sites": [["Cr", "2a", 0, 0, 0], ["Zr", "4i", 0.2587, 0, 0.2553], ["S", "4i", 0.1198, 0, 0.7989], ["S", "4i", 0.3766, 0, 0.7178]], "relaxed_in": "r²SCAN", "starting_structure": "a calculated one from the Alexandria database"}, "ground_state": {"method": "r²SCAN", "program": "dft", "energy_above_hull_meV_per_atom": 8, "magnetic_order": "antiferromagnetic"}, "notes_on_the_results": {"notes": ["By Löwdin's projections, S1's p orbital along the axis of Vzz holds 1.53 electrons, and the two across it 1.57 each on average; S2's p orbital along the axis of Vzz holds 1.60 electrons, and the two across it 1.55 each on average. These counts move charge from anions to cations, so they compare only between sites with like neighbours, and to about 0.03 electron. In our tests an imbalance of under 0.2 electron followed the gradient poorly.", "At Cr and Zr, a coarser mesh of k-points may change the gradient by up to a quarter, or by 0.04 × 10²¹ V/m² where it is small.", "Where the asymmetry is near 1, Vzz's sign and axis say little."]}, "run_times": {"this_property": ["r²SCAN single point with electric field gradients, 2 runs (14 atoms, spin-polarised): 38 s (324 k-points) and 81 s (728 k-points) on 16 vCPUs (AMD EPYC).", "r²SCAN single point (14 atoms, 324 k-points, spin-polarised): 44 s on 16 vCPUs (AMD EPYC).", "Together these used 43 vCPU-minutes."]}}